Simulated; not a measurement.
{"guest": "Sb", "face": "ScSi(010)", "about": "Sb in place of Sc, from the face inwards. That bears on whether it gathers at the face of a growing film of ScSi, or is buried in it. The face was cut from the crystal with a = 3.98, b = 9.87, c = 3.66 Å, with Sc outermost.", "method": "Plane-wave PAW DFT in VASP 6.6.1, with its usual datasets at 450 eV. rev-vdW-DF2 made the structures, from the proposals of the learned potential PET-MAD. RPBE, BEEF-vdW and r²SCAN+rVV10 are single points on those, with all lengths scaled to each one's own lattice. The face is an ideal one, in a small cell with no other defect, and energies are electronic unless they say otherwise. The slab is Sc24Si24, 12.5 Å thick with its lowest 16 atoms held, in a cell of 0.58 nm² by 26.1 Å. Its k-mesh is 3×3 for structures and 4×4 shifted for energies, which are extrapolated from a Gaussian smearing of 0.2 eV, and have a dipole correction. The slab's runs have no spin, and each state was tested for a magnet from one start in rev-vdW-DF2. Against rev-vdW-DF2's, lengths are +1.2% in RPBE, +0.1% in BEEF-vdW, +0.2% in r²SCAN+rVV10. The guest is counted from SbH3 less 3/2 H2, in the gas, and the atom that it replaces from solid Sc, which needn't be in equilibrium with this compound.", "search": "One Sc atom was replaced in each of 3 of its planes. At each site, PET-MAD relaxed 32 starts up to 1.5 Å off the site, and DFT the lowest one or two that stayed within 2.4 Å of it and left the other atoms on theirs. Any structure in which whole planes of the film had slid was set aside, even if lower, since these values are for the unfaulted film. The guest may be lower between the atoms, on top of the face, or where a neighbour has filled the site, none of which is sought here, and nor is any barrier.", "known_errors": ["Our check against measurements, mostly quoted ones, had only lone atoms in pure metals, with no halogen and only two on a lattice site. It added the interstitials' zero-point energies. For the deepest H's energy against the enthalpy of solution in the bulk, in 14 cases (H), rev-vdW-DF2 was off by a mean 0.11 eV (24% of their mean size), and by 21% in the changes between them, which met our mark. The first figure is 42% in RPBE, 52% in BEEF-vdW and 23% in r²SCAN+rVV10. For the face's state against the deepest, beside the enthalpy of segregation, in 15 cases (C, S, Si and H), rev-vdW-DF2 was off by a mean 0.29 eV (23% of their mean size), and by 56% in the changes between them, which missed our mark. The first figure is 25% in RPBE, 25% in BEEF-vdW and 30% in r²SCAN+rVV10. Those on a lattice site were off by 0.70 eV (50%) and 0.75 eV (79%), against measurements that we had marked beforehand as weak.", "In random samples, the differences between a case's states and tops moved by a mean 0.01 eV (1% of their mean size) and at most 0.10 eV, in 174 cases, with two more k-points each way in rev-vdW-DF2. Lone atoms' formation energies then moved by a mean 0.01 eV (1% of their mean size) and at most 0.14 eV, in 171 cases. The Bader charges' grid wasn't tested.", "Our DFT code, a second code with its own datasets, differed on the energies between states and tops by a mean 0.02 eV (1% of their mean size) and at most 0.14 eV, in 122 cases, and in r²SCAN+rVV10 by a mean 0.02 eV (1% of their mean size) and at most 0.15 eV, in 122 cases. It didn't repeat the formation energies.", "On lattice sites, a larger slab moved those differences in rev-vdW-DF2 by a mean 0.11 eV (13% of their mean size) and at most 0.53 eV, in 18 cases, and the formation energies by a mean 0.09 eV (5% of their mean size) and at most 0.59 eV, in 20 cases.", "Between the atoms, a larger slab moved those differences in rev-vdW-DF2 by a mean 0.08 eV (4% of their mean size) and at most 0.37 eV, in 9 cases, and the formation energies by a mean 0.05 eV (4% of their mean size) and at most 0.20 eV, in 9 cases.", "With three times the starts, on the same potential, 1 of 119 states and 1 of 15 tops were new or over 0.05 eV lower."], "sites": [{"site_under_the_outermost_atoms_Å": 0.0, "the_guest_lies": "beside or over the vacancy, rather than in it", "formation_energy_eV": {"rev-vdW-DF2": 0.5, "RPBE": 0.81, "BEEF-vdW": 0.6, "r²SCAN+rVV10": 0.69, "range": "0.31 eV, 48% of their mean size", "signs": "agree"}, "energy_over_that_at_4.8_Å_eV": {"rev-vdW-DF2": -1.28, "RPBE": -1.35, "BEEF-vdW": -1.37, "r²SCAN+rVV10": -1.52, "range": "0.24 eV, 17% of their mean size", "signs": "agree"}, "in_rev-vdW-DF2": {"move_off_the_site_Å": 1.75, "height_over_the_clean_face's_outermost_atoms_Å": 1.21, "nearest_neighbours_Å": {"Si": [2.67, 2.67], "Sc": [2.84]}, "bader_charge_e": -0.31, "largest_move_of_a_film_atom_Å": 0.19, "it_and_its_neighbours_Å": "Sb 0.00 0.00 1.21; Si 2.02 0.56 -0.44; Si -2.02 0.56 -0.44; Sc 0.00 2.58 0.02"}}, {"site_under_the_outermost_atoms_Å": 2.6, "the_guest_lies": "in the site", "formation_energy_eV": {"rev-vdW-DF2": 1.57, "RPBE": 1.93, "BEEF-vdW": 1.76, "r²SCAN+rVV10": 1.96, "range": "0.39 eV, 22% of their mean size", "signs": "agree"}, "energy_over_that_at_4.8_Å_eV": {"rev-vdW-DF2": -0.21, "RPBE": -0.23, "BEEF-vdW": -0.21, "r²SCAN+rVV10": -0.25, "range": "0.04 eV, 18% of their mean size", "signs": "agree"}, "in_rev-vdW-DF2": {"move_off_the_site_Å": 0.34, "height_over_the_clean_face's_outermost_atoms_Å": -2.97, "nearest_neighbours_Å": {"Si": [2.64, 2.95, 2.95, 2.96, 2.96]}, "bader_charge_e": -0.24, "largest_move_of_a_film_atom_Å": 0.22, "it_and_its_neighbours_Å": "Sb 0.00 0.00 -2.97; Si 0.00 -0.01 -5.61; Si 2.05 1.86 -1.96; Si -2.05 1.86 -1.96; Si 2.05 -1.88 -1.96; Si -2.05 -1.88 -1.96"}}, {"site_under_the_outermost_atoms_Å": 4.8, "the_guest_lies": "in the site", "formation_energy_eV": {"rev-vdW-DF2": 1.78, "RPBE": 2.16, "BEEF-vdW": 1.97, "r²SCAN+rVV10": 2.21, "range": "0.43 eV, 21% of their mean size", "signs": "agree"}, "in_rev-vdW-DF2": {"move_off_the_site_Å": 0.39, "height_over_the_clean_face's_outermost_atoms_Å": -4.43, "nearest_neighbours_Å": {"Si": [2.66, 2.94, 2.94, 2.94, 2.94], "Sc": [3.23, 3.23, 3.24, 3.24]}, "bader_charge_e": -0.2, "largest_move_of_a_film_atom_Å": 0.31, "it_and_its_neighbours_Å": "Sb 0.00 0.00 -4.43; Si 0.00 0.00 -1.77; Si -2.04 -1.86 -5.43; Si 2.04 -1.86 -5.43; Si -2.04 1.86 -5.43; Si 2.04 1.86 -5.43; Sc 1.97 1.81 -2.61; Sc -1.97 1.81 -2.61; Sc 1.97 -1.81 -2.61; Sc -1.97 -1.81 -2.61"}}], "doubts": ["Some of these results are doubtful; see the notes after them."], "notes_on_the_results": {"doubts": ["The state at 0.0 Å isn't the lowest that was found. A structure with the guest over 2.4 Å from the site lies 0.98 eV lower, in rev-vdW-DF2 on the structures' mesh, and such structures weren't sought for themselves."]}, "run_times": ["rev-vdW-DF2 single points on a crystal at several volumes in VASP, 2 runs (2 to 4 atoms): 442 to 665 s each on 16 vCPUs (AMD EPYC).", "RPBE single points on a crystal at several volumes in VASP, 2 runs (2 to 4 atoms): 56 to 237 s each on 16 vCPUs (AMD EPYC).", "BEEF-vdW single points on a crystal at several volumes in VASP, 2 runs (2 to 4 atoms): 589 to 801 s each on 16 vCPUs (AMD EPYC, Intel Xeon).", "r²SCAN+rVV10 single points on a crystal at several volumes in VASP, 2 runs (2 to 4 atoms): 231 to 716 s each on 16 vCPUs (AMD EPYC, Intel Xeon).", "a search with the learned potential PET-MAD, 4 runs (48 atoms): 39 to 50 s each on 16 vCPUs (AMD EPYC, Intel Xeon).", "rev-vdW-DF2 relaxation of a slab in VASP, with the learned potential PET-MAD choosing the steps, 6 runs (48 atoms): 479 to 656 s each on 16 vCPUs (AMD EPYC, Intel Xeon).", "rev-vdW-DF2 single point on a slab in VASP, with Bader's charges by critic2, 4 runs (48 atoms): 392 to 501 s each on 16 vCPUs (AMD EPYC, Intel Xeon).", "RPBE, BEEF-vdW and r²SCAN+rVV10 single points on a slab in VASP, 4 runs (48 atoms): 854 to 1,717 s each on 16 vCPUs (AMD EPYC).", "rev-vdW-DF2 test for spin in VASP, 4 runs (48 atoms): 1,075 to 6,141 s each on 16 vCPUs (AMD EPYC, Intel Xeon).", "rev-vdW-DF2 relaxation of a molecule, and its single points in four functionals, in VASP, 2 runs (2 to 4 atoms): 132 to 213 s each on 16 vCPUs (AMD EPYC)."]}